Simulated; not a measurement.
{"formula": "Co2NiGaN", "space_group": "P4/mmm", "property": "magnetic moments under pressure", "method": {"name": "r²SCAN, from cells of slightly less and more volume with the shape and atoms relaxed, at 0 K", "program": "dft", "known_error": "In our tests of r²SCAN on three strongly magnetic metals, the net moment's fall with pressure was within 12% of the measured one in two of them, but three times too small in YFe₂, and in 29 crystals whose d ln m/d ln V was 1 or more, another meta-GGA found no magnetic order in half, and typically differed by a factor of two in the rest."}, "notes": ["The remaining notes are on the crystal's structure and ground state.", "r²SCAN can give a metal moments that are too large, or that the real one lacks, and can choose the wrong order."], "structure": {"cell": {"a": 3.71, "c": 3.773}, "sites": [["Co", "2e", 0, 0.5, 0.5], ["Ni", "1a", 0, 0, 0], ["Ga", "1c", 0.5, 0.5, 0], ["N", "1b", 0, 0, 0.5]], "relaxed_in": "r²SCAN", "starting_structure": "a calculated one from the Alexandria database"}, "values": {"log_moment_slope_with_log_volume": 1.29, "hydrostatic_bulk_modulus_GPa": 218}, "ground_state": {"method": "r²SCAN", "program": "dft", "energy_above_hull_meV_per_atom": 189, "magnetic_order": "ferromagnetic"}, "notes_on_the_results": {"notes": ["With 2% less and more volume (steps of 0.02 in ln V), and the shape and atoms relaxed, in the same magnetic order, the pressure changes by +4.55 and −4.15 GPa, which is a bulk modulus of 218 GPa. Each 1% of volume changes a by 0.31% and c by 0.38%.", "The integral of the spin density's size, which is 0.51 μB per atom, changes by −2.64% when squeezed and by +2.50% when stretched, so d ln m/d ln V is 1.29. The net moment changes by −0.041 and +0.037 μB per formula unit."]}, "run_times": {"this_property": ["r²SCAN relaxation in a fixed cell, 5 runs (5 atoms, 1,694 k-points, spin-polarised, 1 step): 6 to 14 s each on 16 vCPUs (Intel Xeon), summing to 47 s."]}}